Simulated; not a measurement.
{"formula": "La5InS8", "space_group": "I-4", "property": "Raman spectrum", "method": {"name": "harmonic modes at Γ, from force constants, Born charges and Raman tensors by perturbation theory in r²SCAN, with Placzek's formula for a powder's areas at 532 nm and 300 K, off resonance", "program": "The DFT code, with our own scripts for the modes, their symmetries and their areas", "known_error": "In our tests on 40 insulators, half of 110 measured Raman lines were met within 1.4%, and nine in ten within 7%; the line of largest area was the one that is measured strongest in 8 of 10 crystals (whose spectra we took from memory), and no efficiency was set against a measured one."}, "notes": ["Strongest means of largest area. Widths aren't calculated, and a narrow line may stand taller.", "Only a few kinds of bond are examined in naming a mode's motion, so it may also stretch others.", "Stability away from Γ wasn't calculated."], "caution": "Some of these results are doubtful; see the notes after them.", "values": {"lines_allowed_by_symmetry": 29, "strongest_line_cm-1": 240, "strongest_line_percent_of_area": 30, "strongest_line_efficiency_1e-9_per_cm_per_sr": 2100, "total_efficiency_1e-9_per_cm_per_sr": 7100, "lines": [{"frequency_cm-1": 57, "symmetry": "B", "area_percent_of_strongest": 2, "kinetic_energy_and_motion": "In 71%, La 25%"}, {"frequency_cm-1": 62, "symmetry": "E", "area_percent_of_strongest": 1, "kinetic_energy_and_motion": "In 56%, La 37%"}, {"frequency_cm-1": 69, "symmetry": "A", "area_percent_of_strongest": 11, "kinetic_energy_and_motion": "La 96%"}, {"frequency_cm-1": 81, "symmetry": "B", "area_percent_of_strongest": 3, "kinetic_energy_and_motion": "La 95%"}, {"frequency_cm-1": 82, "symmetry": "E", "area_percent_of_strongest": 3, "kinetic_energy_and_motion": "La 64%, In 25%"}, {"frequency_cm-1": 93, "symmetry": "A", "area_percent_of_strongest": 33, "kinetic_energy_and_motion": "La 93%"}, {"frequency_cm-1": 95, "symmetry": "B", "area_percent_of_strongest": 2, "kinetic_energy_and_motion": "La 76%"}, {"frequency_cm-1": 110, "symmetry": "E", "area_percent_of_strongest": 9, "kinetic_energy_and_motion": "S 60%, La 39%"}, {"frequency_cm-1": 122, "symmetry": "E", "area_percent_of_strongest": 4, "kinetic_energy_and_motion": "La 76%, S 18%"}, {"frequency_cm-1": 129, "symmetry": "B", "area_percent_of_strongest": 10, "kinetic_energy_and_motion": "La 83%, S 16%"}, {"frequency_cm-1": 129, "symmetry": "A", "area_percent_of_strongest": 10, "kinetic_energy_and_motion": "La 91%"}, {"frequency_cm-1": 137, "symmetry": "E", "area_percent_of_strongest": 5, "kinetic_energy_and_motion": "La 52%, S 48%"}, {"frequency_cm-1": 153, "symmetry": "B", "area_percent_of_strongest": 15, "kinetic_energy_and_motion": "S 79%, La 20%; stretches La–S"}, {"frequency_cm-1": 169, "symmetry": "A", "area_percent_of_strongest": 55, "kinetic_energy_and_motion": "S 89%"}, {"frequency_cm-1": 169, "symmetry": "E", "area_percent_of_strongest": 3, "kinetic_energy_and_motion": "S 81%, La 18%; stretches La–S"}, {"frequency_cm-1": 172, "symmetry": "A", "area_percent_of_strongest": 3, "kinetic_energy_and_motion": "S 98%; stretches La–S"}, {"frequency_cm-1": 173, "symmetry": "E", "area_percent_of_strongest": 2, "kinetic_energy_and_motion": "S 70%, La 30%; stretches La–S"}, {"frequency_cm-1": 182, "symmetry": "B", "area_percent_of_strongest": "<1", "kinetic_energy_and_motion": "S 68%, La 32%; stretches La–S"}, {"frequency_cm-1": 196, "symmetry": "E", "area_percent_of_strongest": 5, "kinetic_energy_and_motion": "S 84%, La 16%; stretches La–S"}, {"frequency_cm-1": 204, "symmetry": "B", "area_percent_of_strongest": 6, "kinetic_energy_and_motion": "S 98%; stretches La–S"}, {"frequency_cm-1": 205, "symmetry": "A", "area_percent_of_strongest": 2, "kinetic_energy_and_motion": "S 97%; stretches La–S"}, {"frequency_cm-1": 224, "symmetry": "E", "area_percent_of_strongest": 1, "kinetic_energy_and_motion": "S 97%; stretches La–S"}, {"frequency_cm-1": 224, "symmetry": "B", "area_percent_of_strongest": 5, "kinetic_energy_and_motion": "S 98%; stretches La–S"}, {"frequency_cm-1": 233, "symmetry": "B", "area_percent_of_strongest": 11, "kinetic_energy_and_motion": "S 99%"}, {"frequency_cm-1": 240, "symmetry": "A", "area_percent_of_strongest": 100, "kinetic_energy_and_motion": "S 97%"}, {"frequency_cm-1": 247, "symmetry": "A", "area_percent_of_strongest": 12, "kinetic_energy_and_motion": "S 100%; stretches La–S"}, {"frequency_cm-1": 271, "symmetry": "E", "area_percent_of_strongest": 5, "kinetic_energy_and_motion": "S 100%; stretches La–S"}, {"frequency_cm-1": 275, "symmetry": "A", "area_percent_of_strongest": 5, "kinetic_energy_and_motion": "S 100%; stretches La–S"}, {"frequency_cm-1": 278, "symmetry": "B", "area_percent_of_strongest": 9, "kinetic_energy_and_motion": "S 100%; stretches La–S"}], "optical_modes_by_where_symmetry_allows_them": {"Raman": "9A", "Raman and infrared": "10B + 10E"}, "mean_electronic_permittivity": 8.24}, "structure": {"cell": {"a": 8.864, "c": 8.732}, "sites": [["La", "2a", 0, 0, 0], ["La", "8g", 0.1342, 0.248, 0.6198], ["In", "2c", 0, 0.5, 0.25], ["S", "8g", 0.0745, 0.3166, 0.9371], ["S", "8g", 0.0768, 0.1645, 0.3015]], "relaxed_in": "r²SCAN", "starting_structure": "a calculated one from the Alexandria database"}, "ground_state": {"method": "r²SCAN", "program": "dft", "energy_above_hull_meV_per_atom": 38, "magnetic_order": "none"}, "notes_on_the_results": {"notes": ["In the vibration at 240 cm⁻¹, with the largest move of an atom taken as 0.1 Å, the first-order changes of length include −0.04 to +0.09 Å for La–S (2.89 to 3.26 Å long, and changing most at 2.89).", "For the three strongest lines, the sites with at least 15% of the kinetic energy are: S1 (75%) and S2 (22%) in the A line at 240 cm⁻¹; S2 (62%) and S1 (27%) in the A line at 169 cm⁻¹; La2 (93%) in the A line at 93 cm⁻¹. An element's sites are numbered in the structure's order.", "With a least direct gap of only 1.44 eV in r²SCAN, the Raman strengths are rough, and in our test a gap of 1.2 eV gave ZnO the wrong strongest line. They grow fast as a gap narrows, so any error in the gap shows in them, and a laser of 2.33 eV that is near the real gap, or above it, gives other strengths, by resonance.", "Polar modes are given at their transverse frequencies, with only the Raman area that is scattered within about 15 cm⁻¹ of those. Their longitudinal and oblique waves scatter at other frequencies, up to 296 cm⁻¹, and are left out of the lines, the total and the shares.", "The remaining notes are on the crystal's structure and ground state.", "At its size, the gap in r²SCAN is typically 20 to 40% too narrow, by our tests, and can be under half the real one."]}, "run_times": {"this_property": ["r²SCAN DFPT Γ-point phonons, permittivity and Born charges with their ground state (14 atoms, 4×4×4 k-mesh, further k-points of its own for the field's response): 50 s on 16 vCPUs (AMD EPYC).", "r²SCAN DFPT Raman tensors and χ⁽²⁾ with their ground state (14 atoms, 3×3×3 k-mesh, 5×5×5 k-mesh for the density and further k-points of its own for the field's response): 5.7 min on 16 vCPUs (Intel Xeon).", "Together these used 1.7 vCPU-hours."]}}